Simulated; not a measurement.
{"formula": "BaMg6Cd2", "space_group": "P4/mmm", "property": "electric field gradients and quadrupole couplings", "method": {"name": "r²SCAN", "program": "dft", "known_error": "In our tests on 74 crystals, 83 quadrupole couplings of various elements lay typically 10% from the measured ones, and within 25% four times in five, though small ones can be far off."}, "notes": ["The gradients are for atoms at rest. Vzz is the tensor's principal value of largest size. A coupling is the size of eQVzz/h, for the isotope's tabulated quadrupole moment Q (Stone, IAEA, INDC(NDS)-0833, 2021). A site's number counts its element's sites in the structure's order."], "caution": "Some of these results are doubtful; see the notes after them.", "structure": {"cell": {"a": 4.845, "c": 10.066}, "sites": [["Ba", "1a", 0, 0, 0], ["Mg", "1b", 0, 0, 0.5], ["Mg", "1d", 0.5, 0.5, 0.5], ["Mg", "4i", 0, 0.5, 0.3055], ["Cd", "2h", 0.5, 0.5, 0.1434]], "relaxed_in": "r²SCAN", "starting_structure": "a calculated one from the Alexandria database"}, "values": {"sites": {"Ba": {"Vzz_1e21_V_per_m2": 3.55, "asymmetry": 0.0, "isotope": "137Ba", "quadrupole_coupling_size_MHz": 20.2, "highest_NQR_line_MHz": 10.1}, "Mg1": {"Vzz_1e21_V_per_m2": 0.13, "asymmetry": 0.0, "Vzz_axis": "along c", "isotope": "25Mg", "quadrupole_coupling_size_MHz": 0.614, "highest_NQR_line_MHz": 0.184}, "Mg2": {"Vzz_1e21_V_per_m2": 0.53, "asymmetry": 0.0, "Vzz_axis": "along c", "isotope": "25Mg", "quadrupole_coupling_size_MHz": 2.57, "highest_NQR_line_MHz": 0.772}, "Mg3": {"Vzz_1e21_V_per_m2": -0.53, "asymmetry": 0.75, "Vzz_axis": "at right angles to c", "isotope": "25Mg", "quadrupole_coupling_size_MHz": 2.54, "highest_NQR_line_MHz": 0.701}, "Cd": {"Vzz_1e21_V_per_m2": -2.18, "asymmetry": 0.0}}}, "ground_state": {"method": "r²SCAN", "program": "dft", "energy_above_hull_meV_per_atom": 28, "magnetic_order": "none"}, "notes_on_the_results": {"notes": ["At Mg1, a coarser mesh of k-points changes the gradient by 22%.", "At Ba and Cd, a coarser mesh of k-points may change the gradient by up to a quarter, or by 0.04 × 10²¹ V/m² where it is small."]}, "run_times": {"this_property": ["r²SCAN single point with electric field gradients (9 atoms, 1,690 k-points): 24 s on 16 vCPUs (Intel Xeon).", "r²SCAN single point with electric field gradients (9 atoms, 784 k-points): 32 s on 4 vCPUs (Intel Xeon).", "Together these used 8.5 vCPU-minutes."]}}